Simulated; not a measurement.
{"material": "Ti on H-terminated diamond(111)", "family": "contacts to diamond", "design": {"semiconductor": "diamond", "face": "(111)", "contact": "Ti", "termination": "H"}, "name": "Ti on H-terminated diamond(111)", "semiconductor": "diamond", "semiconductor_face": "(111)", "contact": "Ti", "contact_structure": "hcp", "contact_space_group": "P6_3/mmc", "spin": "none, so any magnetic order is left out", "terminating_element": "H", "segregated_element": null, "method": "Periodic cells of alternating semiconductor and contact, each with two interfaces and its own orientation of the contact, which takes the strain. The learned potential PET-MAD chose each cell's endings and arrangement. Our DFT code then relaxed all but the semiconductor's middle in r²SCAN (PAW, 480 eV). A barrier joins r²SCAN's Fermi level to the bulk's HSE06 band edges through the electrostatic potential in that middle, with spin–orbit coupling in the valence edge. It and the interface energy are means of the cell's two interfaces. The interface energy is against the bulk semiconductor and the strained contact, whose strain energy is the learned potential's, at the chemical potentials given, which are in the middle of any range that is left free, and against the pure element for any added atoms. That with no reservoir has each cell at the potentials that favour it least, of those that the two crystals allow. A relaxation has settled once its forces are under 0.12 eV/Å and the next step promises under 0.03 eV, or once they are under 0.35 eV/Å and two steps have gained under 0.03 eV.", "check_against_measurements": {"summary": "This method failed its comparison with measurements on such contacts. Against published hole barriers of 38 contacts on bare or terminated diamond, it was 0.62 eV off (root mean square), and 0.31 eV too high on average. The difference between two contacts or terminations was 0.66 eV off, which ties with the 0.67 eV of predicting none. Compounds and interface energies are unchecked. That comparison came before terminated faces were made to keep their order, and a rerun of most of those cases was no better. The calculated gap is 5.30 eV, against a measured 5.47 (as quoted by Baumann and Nemanich, Journal of Applied Physics 83, 2072, 1998). So these values are this method's, and aren't known to be a real contact's.", "properties": {}}, "notes": ["with one cell, the barrier is that of the arrangement found, and another search could give a different one", "every interface is clean and at 0 K; the search lets the outer 3 to 4 Å of each crystal mix, which for a reactive metal can take up most or all of the contact, as that may be only 11 Å thick", "the search is short and can miss the lowest arrangement, and the barriers have no image lowering or band bending", "the k-mesh is shifted to leave out the zone's centre, so states at a band's very edge aren't sampled; a negative barrier means that the Fermi level lies in the band, and its size is rough", "VASP supplied the band edges' small steps from the k-mesh to the true extrema, and the spin–orbit shift", "each face has one terminating atom for each of its outer atoms, and the search favoured arrangements that keep that layer on it under the contact"], "electron_barrier_eV": 4.57, "hole_barrier_eV": 0.73, "hse06_band_gap_eV": 5.3, "interface_energy_J_per_m2": 1.18, "interface_energy_with_no_reservoir_J_per_m2": 1.18, "values_are": "means over the cells", "cells_without_a_result": 0, "barrier_standard_error_eV": 0.14, "barrier_standard_error_is": "from the 0.14 eV by which such a contact's cells usually scatter", "chemical_potentials_against_the_elements_eV": {"C": 0.0, "Ti": 0.0}, "cells": [{"contact_face": "(0001)", "contact_strains_percent": [-0.9, -0.9], "area_angstrom2": 22.0, "formula": "C88H8Ti18", "electron_barrier_eV": 4.57, "hole_barrier_eV": 0.73, "interface_energy_J_per_m2": 1.18, "k_mesh": [6, 6, 1], "largest_force_eV_per_angstrom": 0.251, "relaxation_settled": true, "thickest_mixed_layer_angstrom": 0.0, "contact_atoms": 18, "contact_atoms_over_3.6_angstrom_from_the_semiconductors": 18, "structure_from_the_learned_potential": {"lattice_angstrom": [[5.035, 0.0, 0.0], [-2.518, 4.361, 0.0], [2.938, -2.206, 40.817]], "species": ["Ti", "Ti", "Ti", "Ti", "Ti", "Ti", "H", "H", "H", "H", "C", "C", "C", "C", "C", "C", "C", "C", "C", "C", "C", "C", "C", "C", "C", "C", "C", "C", "C", "C", "C", "C", "C", "C", "C", "C", "C", "C", "C", "C", "C", "C", "C", "C", "C", "C", "C", "C", "C", "C", "C", "C", "C", "C", "C", "C", "C", "C", "C", "C", "C", "C", "C", "C", "C", "C", "C", "C", "C", "C", "C", "C", "C", "C", "C", "C", "C", "C", "C", "C", "C", "C", "C", "C", "C", "C", "C", "C", "C", "C", "C", "C", "C", "C", "C", "C", "C", "C", "H", "H", "H", "H", "Ti", "Ti", "Ti", "Ti", "Ti", "Ti", "Ti", "Ti", "Ti", "Ti", "Ti", "Ti"], "cartesian_positions_angstrom": [[-0.416, 2.214, -16.824], [2.116, 0.751, -16.822], [2.117, 3.676, -16.823], [3.791, 0.761, -14.609], [-1.246, 3.666, -14.608], [1.272, 2.216, -14.645], [1.272, 2.186, -11.606], [0.007, 4.375, -11.606], [2.523, 4.369, -11.608], [-1.259, 2.187, -11.608], [1.267, 2.188, -10.499], [2.524, 4.37, -10.502], [0.007, 4.369, -10.5], [3.783, 2.188, -10.502], [1.266, 0.734, -10.021], [2.526, 2.918, -10.015], [0.007, 2.916, -10.014], [3.783, 0.734, -10.021], [1.263, 0.734, -8.477], [2.524, 2.915, -8.469], [0.004, 2.915, -8.47], [3.783, 0.734, -8.476], [2.524, 1.46, -7.963], [0.006, 1.46, -7.959], [-1.254, 3.643, -7.96], [1.264, 3.641, -7.959], [2.522, 1.46, -6.42], [1.263, 3.64, -6.414], [0.004, 1.46, -6.419], [-1.255, 3.639, -6.415], [1.263, 2.184, -5.911], [2.522, 4.37, -5.906], [3.782, 2.184, -5.905], [0.004, 4.369, -5.903], [1.26, 2.185, -4.372], [2.52, 4.366, -4.365], [-1.255, 2.184, -4.363], [2.52, 0.004, -4.364], [1.261, 0.732, -3.854], [0.005, 2.912, -3.849], [3.78, 0.73, -3.854], [2.519, 2.913, -3.856], [1.259, 0.727, -2.313], [0.0, 2.907, -2.313], [3.777, 0.727, -2.313], [2.518, 2.907, -2.313], [2.518, 1.454, -1.799], [1.259, 3.634, -1.799], [0.0, 1.454, -1.799], [-1.259, 3.634, -1.799], [2.518, 1.454, -0.257], [1.259, 3.634, -0.257], [0.0, 1.454, -0.257], [-1.259, 3.634, -0.257], [-1.259, 2.18, 0.257], [-2.518, 4.361, 0.257], [1.259, 2.18, 0.257], [0.0, 4.361, 0.257], [-1.259, 2.18, 1.799], [-2.518, 4.361, 1.799], [1.259, 2.18, 1.799], [0.0, 4.361, 1.799], [0.0, 2.907, 2.313], [1.259, 0.727, 2.313], [2.518, 2.907, 2.313], [3.777, 0.727, 2.313], [-0.001, 2.902, 3.853], [1.258, 0.722, 3.851], [2.516, 2.902, 3.853], [3.773, 0.721, 3.855], [-1.261, 3.631, 4.363], [1.26, 3.628, 4.369], [0.001, 1.448, 4.365], [2.514, 1.451, 4.37], [-1.262, 3.626, 5.904], [2.515, 1.447, 5.913], [1.257, 3.628, 5.908], [-0.003, 1.447, 5.906], [1.254, 2.176, 6.417], [2.515, 4.354, 6.42], [3.775, 2.174, 6.424], [-0.003, 4.351, 6.422], [2.515, -0.009, 7.963], [1.255, 2.172, 7.958], [-0.005, -0.01, 7.963], [-1.263, 2.172, 7.964], [2.514, 2.897, 8.474], [3.772, 0.719, 8.477], [-0.003, 2.898, 8.475], [1.256, 0.718, 8.476], [2.514, 2.895, 10.02], [3.773, 0.712, 10.023], [-0.002, 2.895, 10.021], [1.256, 0.713, 10.021], [2.514, 1.44, 10.504], [-1.261, 3.62, 10.502], [1.256, 3.619, 10.506], [-0.003, 1.441, 10.505], [2.517, 1.441, 11.61], [-1.259, 3.621, 11.608], [1.258, 3.622, 11.612], [-0.005, 1.443, 11.612], [2.517, 0.007, 14.623], [2.518, 2.912, 14.627], [0.002, 1.461, 14.662], [4.195, 0.004, 16.835], [-0.839, 2.931, 16.836], [1.695, 1.466, 16.837], [0.009, 1.465, 19.25], [2.528, 2.921, 19.252], [2.529, 0.012, 19.253], [-0.826, 2.918, 21.575], [4.21, 0.013, 21.577], [1.69, 1.466, 21.574]]}, "structure_relaxed_in_r2scan": {"lattice_angstrom": [[5.035, 0.0, 0.0], [-2.518, 4.361, 0.0], [2.941, -2.179, 40.891]], "species": ["Ti", "Ti", "Ti", "Ti", "Ti", "Ti", "H", "H", "H", "H", "C", "C", "C", "C", "C", "C", "C", "C", "C", "C", "C", "C", "C", "C", "C", "C", "C", "C", "C", "C", "C", "C", "C", "C", "C", "C", "C", "C", "C", "C", "C", "C", "C", "C", "C", "C", "C", "C", "C", "C", "C", "C", "C", "C", "C", "C", "C", "C", "C", "C", "C", "C", "C", "C", "C", "C", "C", "C", "C", "C", "C", "C", "C", "C", "C", "C", "C", "C", "C", "C", "C", "C", "C", "C", "C", "C", "C", "C", "C", "C", "C", "C", "C", "C", "C", "C", "C", "C", "H", "H", "H", "H", "Ti", "Ti", "Ti", "Ti", "Ti", "Ti", "Ti", "Ti", "Ti", "Ti", "Ti", "Ti"], "cartesian_positions_angstrom": [[-0.426, 2.18, -16.926], [2.11, 0.717, -16.926], [2.109, 3.646, -16.92], [3.783, 0.735, -14.738], [-1.248, 3.639, -14.741], [1.266, 2.184, -14.768], [1.266, 2.186, -11.611], [0.009, 4.363, -11.619], [2.514, 4.352, -11.619], [-1.264, 2.183, -11.618], [1.263, 2.185, -10.505], [2.521, 4.362, -10.513], [0.006, 4.363, -10.513], [3.782, 2.183, -10.512], [1.264, 0.726, -10.027], [2.524, 2.912, -10.027], [0.003, 2.914, -10.027], [3.781, 0.727, -10.03], [1.261, 0.731, -8.478], [2.518, 2.909, -8.478], [0.006, 2.907, -8.479], [3.777, 0.729, -8.479], [2.52, 1.456, -7.966], [0.001, 1.454, -7.964], [-1.256, 3.636, -7.972], [1.261, 3.638, -7.966], [2.522, 1.455, -6.422], [1.26, 3.637, -6.424], [0.003, 1.457, -6.423], [-1.252, 3.637, -6.428], [1.262, 2.184, -5.908], [2.522, 4.362, -5.913], [3.78, 2.185, -5.912], [0.003, 4.362, -5.906], [1.259, 2.18, -4.368], [2.517, 4.361, -4.37], [-1.258, 2.181, -4.371], [2.519, 0.001, -4.366], [1.258, 0.725, -3.856], [0.0, 2.908, -3.852], [3.778, 0.728, -3.856], [2.518, 2.909, -3.856], [1.259, 0.727, -2.313], [0.0, 2.907, -2.313], [3.777, 0.727, -2.313], [2.518, 2.907, -2.313], [2.518, 1.454, -1.799], [1.259, 3.634, -1.799], [0.0, 1.454, -1.799], [-1.259, 3.634, -1.799], [2.518, 1.454, -0.257], [1.259, 3.634, -0.257], [0.0, 1.454, -0.257], [-1.259, 3.634, -0.257], [-1.259, 2.18, 0.257], [-2.518, 4.361, 0.257], [1.259, 2.18, 0.257], [0.0, 4.361, 0.257], [-1.259, 2.18, 1.799], [-2.518, 4.361, 1.799], [1.259, 2.18, 1.799], [0.0, 4.361, 1.799], [0.0, 2.907, 2.313], [1.259, 0.727, 2.313], [2.518, 2.907, 2.313], [3.777, 0.727, 2.313], [0.0, 2.907, 3.854], [1.257, 0.728, 3.855], [2.514, 2.906, 3.854], [3.776, 0.727, 3.856], [-1.262, 3.634, 4.362], [1.258, 3.635, 4.371], [-0.001, 1.454, 4.37], [2.516, 1.453, 4.369], [-1.259, 3.63, 5.903], [2.518, 1.45, 5.911], [1.257, 3.632, 5.911], [-0.003, 1.451, 5.911], [1.258, 2.177, 6.42], [2.519, 4.357, 6.42], [3.775, 2.18, 6.422], [-0.004, 4.356, 6.422], [2.52, -0.003, 7.965], [1.26, 2.178, 7.963], [0.0, -0.002, 7.963], [-1.257, 2.176, 7.965], [2.519, 2.905, 8.47], [3.778, 0.723, 8.478], [0.001, 2.904, 8.477], [1.26, 0.724, 8.474], [2.516, 2.903, 10.022], [3.774, 0.723, 10.028], [0.0, 2.904, 10.025], [1.26, 0.723, 10.025], [2.517, 1.45, 10.511], [-1.259, 3.63, 10.507], [1.258, 3.63, 10.511], [-0.0, 1.45, 10.509], [2.517, 1.45, 11.617], [-1.259, 3.632, 11.613], [1.259, 3.633, 11.618], [-0.002, 1.448, 11.615], [2.519, -0.008, 14.682], [2.523, 2.897, 14.68], [0.005, 1.447, 14.71], [4.196, -0.015, 16.861], [-0.839, 2.914, 16.867], [1.697, 1.45, 16.867], [0.005, 1.447, 19.263], [2.523, 2.911, 19.273], [2.532, -0.001, 19.273], [-0.829, 2.9, 21.557], [4.207, 0.004, 21.566], [1.68, 1.452, 21.557]]}}], "run_times": ["structure search with the learned potential PET-MAD (114 atoms): 994 s on 16 vCPUs (AMD EPYC).", "r²SCAN relaxation in our DFT code (114 atoms): 139 s on 16 vCPUs (AMD EPYC).", "r²SCAN single point in our DFT code (114 atoms): 198 s on 16 vCPUs (AMD EPYC)."]}